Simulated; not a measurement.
{"formula": "CuScZrS4", "space_group": "Imma", "property": "Seebeck coefficient against doping and temperature", "of": {"carriers": "electrons"}, "method": {"name": "Boltzmann equation at a constant relaxation time, on HSE06's bands with spin–orbit coupling, as our own script fitted them to its levels and r²SCAN's", "program": "The DFT code and BoltzTraP2 26.3.1", "known_error": "In our tests on five undoped semimetals at 300 K, it had the wrong sign in two, and missed the measured coefficients by 8 to 79 μV/K, while it gave another, Fe₂VAl, a false gap of about 1 eV. In later tests with the DFT code on ScAs and WSi₂, whose bands overlap by over 1 eV, it had the right signs, and missed their small coefficients by up to 7 μV/K. In our tests on 16 doped crystals with gaps under 1 eV in r²SCAN, it missed 66 measured coefficients by 20 μV/K in the median, and nine in ten by under 70."}, "notes": ["BoltzTraP2 interpolated the bands from 182 k-points that symmetry leaves distinct, and misses further points near the edges by about 1 meV.", "Each mass is that of one parabolic band with as many electrons and the same conductivity or Seebeck coefficient. Those are of the electrons alone, and count the undoped crystal's own among them.", "The values without an axis are for grains of all orientations side by side.", "While one sign of carrier conducts, the coefficient depends on how the relaxation time changes with energy, and not on its length. The second set of values has scattering in proportion to the density of states, which in doped crystals missed measurements by more, nearly always falling short, and sometimes had the wrong sign.", "Doping only moves the Fermi level in the static crystal's bands, which is crude at 10²¹ per cm³. Phonon drag and polarons are left out, and whether the crystal can be so doped or so heated isn't calculated.", "The remaining notes are on the crystal's structure and ground state.", "r²SCAN puts Cu's and Ag's filled d levels too high, so such a compound's gap is typically 0.6 to 1.1 eV too narrow, and can close."], "caution": "Some of these results are doubtful; see the notes after them.", "structure": {"cell": {"a": 7.38, "b": 7.361, "c": 10.428}, "sites": [["Cu", "4e", 0, 0.25, 0.6207], ["Sc", "4a", 0, 0, 0], ["Zr", "4c", 0.25, 0.25, 0.25], ["S", "8h", 0, 0.0054, 0.2487], ["S", "8i", 0.2435, 0.25, 0.0048]], "relaxed_in": "r²SCAN", "starting_structure": "a calculated one from the Alexandria database"}, "values": {"net_doping_per_cm3": [1e+18, 1e+19, 1e+20, 1e+21], "seebeck_coefficient_microvolt_per_K": {"300 K": [-334, -155, -47, null], "600 K": [-432, -242, -98, null], "900 K": [-349, -307, -152, null]}, "seebeck_coefficient_with_scattering_by_density_of_states_microvolt_per_K": {"300 K": [-275, -106, -12, null], "600 K": [-367, -178, -34, null], "900 K": [-387, -228, -63, null]}, "seebeck_coefficient_by_axis_microvolt_per_K": {"a": {"300 K": [-339, -160, -53, null], "600 K": [-442, -252, -110, null], "900 K": [-358, -324, -171, null]}, "b": {"300 K": [-333, -154, -48, null], "600 K": [-432, -241, -97, null], "900 K": [-375, -305, -147, null]}, "c": {"300 K": [-330, -150, -39, null], "600 K": [-422, -231, -82, null], "900 K": [-295, -289, -134, null]}}, "conductivity_over_relaxation_time_1e18_per_ohm_m_s": {"300 K": [0.091, 0.87, 6.6, null], "600 K": [0.08, 0.77, 6.3, null], "900 K": [0.098, 0.69, 5.8, null]}, "conductivity_over_relaxation_time_by_axis_1e18_per_ohm_m_s": {"a": {"300 K": [0.079, 0.77, 6.6, null], "600 K": [0.074, 0.72, 6.4, null], "900 K": [0.097, 0.68, 6.2, null]}, "b": {"300 K": [0.12, 1.1, 8.4, null], "600 K": [0.1, 0.99, 8.0, null], "900 K": [0.12, 0.87, 7.3, null]}, "c": {"300 K": [0.077, 0.72, 4.8, null], "600 K": [0.064, 0.61, 4.4, null], "900 K": [0.076, 0.51, 3.9, null]}}, "undoped_seebeck_coefficient_microvolt_per_K": {"600 K": -170, "900 K": -90}, "undoped_seebeck_coefficient_with_scattering_by_density_of_states_microvolt_per_K": {"600 K": -594, "900 K": -400}, "undoped_seebeck_coefficient_by_axis_microvolt_per_K": {"a": {"600 K": -120, "900 K": -88}, "b": {"600 K": -280, "900 K": -164}, "c": {"600 K": -77, "900 K": 8}}, "undoped_conductivity_over_relaxation_time_1e18_per_ohm_m_s": {"600 K": 0.003, "900 K": 0.063}, "undoped_conductivity_over_relaxation_time_by_axis_1e18_per_ohm_m_s": {"a": {"600 K": 0.0029, "900 K": 0.063}, "b": {"600 K": 0.0034, "900 K": 0.073}, "c": {"600 K": 0.0026, "900 K": 0.053}}, "undoped_carriers_of_each_sign_per_cm3": {"600 K": 2.4e+16, "900 K": 5.8e+17}, "fermi_level_above_the_conduction_band_bottom_eV": {"300 K": [-0.03, 0.04, 0.22, null], "600 K": [-0.13, 0.0, 0.2, null], "900 K": [-0.24, -0.07, 0.17, null]}, "conductivity_mass_in_electron_masses": {"300 K": [0.31, 0.33, 0.43, null], "600 K": [0.35, 0.36, 0.45, null], "900 K": [0.4, 0.41, 0.49, null]}, "seebeck_mass_in_electron_masses": {"300 K": [0.29, 0.3, 0.34, null], "600 K": [0.31, 0.32, 0.38, null], "900 K": [0.36, 0.37, 0.45, null]}, "highest_power_factor_over_relaxation_time_1e10_W_per_m_K2_s": {"300 K": 4.0, "600 K": 15, "900 K": 32}, "doping_at_that_power_factor_per_cm3": {"300 K": 6e+20, "600 K": 7e+20, "900 K": 8e+20}, "seebeck_coefficient_at_that_power_factor_microvolt_per_K": {"300 K": -39, "600 K": -73, "900 K": -101}, "with_a_coefficient_of_at_least_100_microvolt_per_K": {"highest_power_factor_over_relaxation_time_1e10_W_per_m_K2_s": {"300 K": 2.1, "600 K": 6.0}, "doping_at_that_power_factor_per_cm3": {"300 K": 1e+19, "600 K": 9e+19}, "seebeck_coefficient_at_that_power_factor_microvolt_per_K": {"300 K": -133, "600 K": -101}}, "gap_of_these_bands_eV": 0.74}, "ground_state": {"method": "r²SCAN", "program": "dft", "energy_above_hull_meV_per_atom": 0, "magnetic_order": "none"}, "notes_on_the_results": {"notes": ["The bands are r²SCAN's, corrected by a fit to HSE06's own levels at 36 k-points. Near the edges the fit misses a point that is left out of it by about 4 meV, on average.", "The bands have a gap of 0.74 eV, against a gap of 0.08 eV in r²SCAN with spin–orbit coupling.", "Within 0.3 eV of their bottom, the conduction bands have minima at Γ (one valley).", "The undoped crystal's own electrons and holes change the coefficient by 10 μV/K or more up to 10¹⁸ per cm³ at 900 K, and the second set's often at heavier doping and lower temperature too. Those values hang on the gap, and on giving electrons and holes the same relaxation time.", "The undoped values hang on the gap, and the coefficient above all on the assumption that electrons and holes have the same relaxation time. At 600 K they hold only for a perfect crystal, since a real one's defects can outnumber so few carriers. At 300 K the gap is too wide for the sums to give them.", "A null Seebeck coefficient at one doping is where the Fermi level would lie over 0.5 eV beyond the gap, which wasn't calculated.", "The highest power factor is sought among the dopings of 10¹⁷ to 10²¹ per cm³ that give the coefficient the carriers' own sign, and leave the Fermi level within 0.5 eV of the gap. At 300, 600 and 900 K it is still rising at one of those limits. At 300 and 600 K its coefficient is under 100 μV/K in size, so the carriers' own conduction of heat would leave a poor thermoelectric."]}, "run_times": {"this_property": ["r²SCAN+SOC single point with band energies, 6 runs (14 atoms, 192 k-points): from 15 s (bands at 6 k-points) to 1.8 min (bands at 75 k-points) on 16 vCPUs, summing to 5.4 min.", "Gaussian-process model of a hybrid's correction to the bands, 3 runs: 1 to 2 s each on 4 vCPUs (AMD EPYC), summing to 4 s.", "HSE06+SOC single point with band energies, 2 runs (14 atoms, 16 k-points, light settings): 2.3 min (bands at 12 k-points) and 2.4 min (bands at 18 k-points) on 16 vCPUs.", "BoltzTraP2, band interpolation and Boltzmann transport (14 atoms, 9 bands, 182 irreducible k-points): 6 s on 4 vCPUs (AMD EPYC).", "BoltzTraP2, band interpolation and search for valleys (14 atoms, 9 bands, 182 irreducible k-points): 5 s on 4 vCPUs (AMD EPYC).", "Together these used 2.7 vCPU-hours."]}}